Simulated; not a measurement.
{"series": "Ions by the loss of Br from InBrX, in the gas", "what_changes": "the ligand X", "about": "These values are gathered from the members' own records, and the series may have further members that aren't given here. A pair of members is compared in the methods that have both. The methods disagree on it if two put it in opposite orders, each by more than any stated margin, and it's otherwise too close to tell if one is within that margin. Signs are counted likewise. A percentage is null where the mean size is within the margin. Agreement between methods doesn't show that they're right.", "quantities": [{"quantity": "the threshold at 0 K of dissociative attachment, with the electron on what is lost, in eV", "methods_and_checks": ["A threshold is the least energy that an electron has to bring for the parts at rest, with no barrier or resonance calculated, and a negative one means that the step gives out energy. Single points in PySCF, in a triple-zeta basis with diffuse functions (quadruple zeta for CCSD(T)), on ωB97X-D3(BJ) structures, with a shared spin–orbit shift and, unless the value is vertical, zero-point energy. A member may never have been made. Each ion has the lowest form that any start reached. Other isomers weren't searched for, and may lie lower. Thresholds of attachment aren't checked against measurements."], "members": [{"member": "e⁻ + InHBr → InH + Br⁻ (X = H)", "ωB97M-V": -1.09, "PBE0-D3(BJ)": -0.96, "r²SCAN-D4": -0.86, "B2GP-PLYP-D3(BJ)": -1.04, "CCSD(T)": -1.15}, {"member": "e⁻ + InMeBr → InMe + Br⁻ (X = Me)", "ωB97M-V": -1.04, "PBE0-D3(BJ)": -0.9, "r²SCAN-D4": -0.81, "B2GP-PLYP-D3(BJ)": -0.99, "CCSD(T)": -1.09}, {"member": "e⁻ + InFBr → InF + Br⁻ (X = F)", "ωB97M-V": -2.03, "PBE0-D3(BJ)": -1.89, "r²SCAN-D4": -1.83, "B2GP-PLYP-D3(BJ)": -2.02, "CCSD(T)": -2.1}, {"member": "e⁻ + InClBr → InCl + Br⁻ (X = Cl)", "ωB97M-V": -1.91, "PBE0-D3(BJ)": -1.78, "r²SCAN-D4": -1.72, "B2GP-PLYP-D3(BJ)": -1.9, "CCSD(T)": -1.97}, {"member": "e⁻ + InBr2 → InBr + Br⁻ (X = Br)", "ωB97M-V": -1.85, "PBE0-D3(BJ)": -1.72, "r²SCAN-D4": -1.66, "B2GP-PLYP-D3(BJ)": -1.85, "CCSD(T)": -1.91}, {"member": "e⁻ + InBrI → InI + Br⁻ (X = I)", "ωB97M-V": -1.74, "PBE0-D3(BJ)": -1.62, "r²SCAN-D4": -1.56, "B2GP-PLYP-D3(BJ)": -1.74, "CCSD(T)": -1.79}], "agreement": {"margin": 0.05, "all methods": {"on_each_member's_sign": {"agree": 6, "disagree": 0}, "on_each_pair's_order": {"agree": 13, "disagree": 0, "too_close_to_tell": 2}}, "PBE0-D3(BJ) against ωB97M-V": {"on_each_member's_sign": {"agree": 6, "disagree": 0}, "on_each_pair's_order": {"agree": 14, "disagree": 0, "too_close_to_tell": 1}, "mean_difference": 0.132, "mean_absolute_difference_as_percent_of_the_mean_size": 8.2, "mean_absolute_difference_in_changes_between_members_as_percent_of_their_mean_size": 1.7}, "r²SCAN-D4 against ωB97M-V": {"on_each_member's_sign": {"agree": 6, "disagree": 0}, "on_each_pair's_order": {"agree": 14, "disagree": 0, "too_close_to_tell": 1}, "mean_difference": 0.203, "mean_absolute_difference_as_percent_of_the_mean_size": 12.6, "mean_absolute_difference_in_changes_between_members_as_percent_of_their_mean_size": 5.1}, "B2GP-PLYP-D3(BJ) against ωB97M-V": {"on_each_member's_sign": {"agree": 6, "disagree": 0}, "on_each_pair's_order": {"agree": 13, "disagree": 0, "too_close_to_tell": 2}, "mean_difference": 0.02, "mean_absolute_difference_as_percent_of_the_mean_size": 1.2, "mean_absolute_difference_in_changes_between_members_as_percent_of_their_mean_size": 5.3}, "CCSD(T) against ωB97M-V": {"on_each_member's_sign": {"agree": 6, "disagree": 0}, "on_each_pair's_order": {"agree": 14, "disagree": 0, "too_close_to_tell": 1}, "mean_difference": -0.0583, "mean_absolute_difference_as_percent_of_the_mean_size": 3.6, "mean_absolute_difference_in_changes_between_members_as_percent_of_their_mean_size": 1.7}}}, {"quantity": "the threshold at 0 K of dissociative ionisation, in eV", "methods_and_checks": ["A threshold is the least energy that an electron has to bring for the parts at rest, with no barrier or resonance calculated, and a negative one means that the step gives out energy. Single points in PySCF, in a triple-zeta basis with diffuse functions (quadruple zeta for CCSD(T)), on ωB97X-D3(BJ) structures, with a shared spin–orbit shift and, unless the value is vertical, zero-point energy. A member may never have been made. Each ion has the lowest form that any start reached. Other isomers weren't searched for, and may lie lower. The check that follows covers only the members that are marked as within it. On 16 measured thresholds of dissociative ionisation (of halomethanes, three hydrides and three carbonyls), ωB97M-V is off by a mean of 0.25 eV (2.1%), which passes the limit of 3% that was set beforehand, as do its trends."], "members": [{"member": "e⁻ + InHBr → InH⁺ + Br + 2 e⁻ (X = H)", "ωB97M-V": 10.16, "PBE0-D3(BJ)": 10.23, "r²SCAN-D4": 10.34, "B2GP-PLYP-D3(BJ)": 10.14, "CCSD(T)": 10.15}, {"member": "e⁻ + InMeBr → InMe⁺ + Br + 2 e⁻ (X = Me)", "ωB97M-V": 9.6, "PBE0-D3(BJ)": 9.65, "r²SCAN-D4": 9.77, "B2GP-PLYP-D3(BJ)": 9.57, "CCSD(T)": 9.59}, {"member": "e⁻ + InFBr → InF⁺ + Br + 2 e⁻ (X = F)", "ωB97M-V": 11.2, "PBE0-D3(BJ)": 11.28, "r²SCAN-D4": 11.38, "B2GP-PLYP-D3(BJ)": 11.27, "CCSD(T)": 11.24}, {"member": "e⁻ + InBr2 → InBr⁺ + Br + 2 e⁻ (X = Br)", "ωB97M-V": 10.6, "PBE0-D3(BJ)": 10.68, "r²SCAN-D4": 10.82, "B2GP-PLYP-D3(BJ)": 10.62, "CCSD(T)": 10.61}, {"member": "e⁻ + InBrI → InI⁺ + Br + 2 e⁻ (X = I)", "ωB97M-V": 10.25, "PBE0-D3(BJ)": 10.35, "r²SCAN-D4": 10.48, "B2GP-PLYP-D3(BJ)": 10.24, "CCSD(T)": 10.24}], "agreement": {"margin": 0.05, "all methods": {"on_each_member's_sign": {"agree": 5, "disagree": 0}, "on_each_pair's_order": {"agree": 10, "disagree": 0}}, "PBE0-D3(BJ) against ωB97M-V": {"on_each_member's_sign": {"agree": 5, "disagree": 0}, "on_each_pair's_order": {"agree": 10, "disagree": 0}, "mean_difference": 0.076, "mean_absolute_difference_as_percent_of_the_mean_size": 0.7, "mean_absolute_difference_in_changes_between_members_as_percent_of_their_mean_size": 3.0}, "r²SCAN-D4 against ωB97M-V": {"on_each_member's_sign": {"agree": 5, "disagree": 0}, "on_each_pair's_order": {"agree": 10, "disagree": 0}, "mean_difference": 0.196, "mean_absolute_difference_as_percent_of_the_mean_size": 1.9, "mean_absolute_difference_in_changes_between_members_as_percent_of_their_mean_size": 4.4}, "B2GP-PLYP-D3(BJ) against ωB97M-V": {"on_each_member's_sign": {"agree": 5, "disagree": 0}, "on_each_pair's_order": {"agree": 10, "disagree": 0}, "mean_difference": 0.006, "mean_absolute_difference_as_percent_of_the_mean_size": 0.3, "mean_absolute_difference_in_changes_between_members_as_percent_of_their_mean_size": 6.6}, "CCSD(T) against ωB97M-V": {"on_each_member's_sign": {"agree": 5, "disagree": 0}, "on_each_pair's_order": {"agree": 10, "disagree": 0}, "mean_difference": 0.004, "mean_absolute_difference_as_percent_of_the_mean_size": 0.2, "mean_absolute_difference_in_changes_between_members_as_percent_of_their_mean_size": 3.3}}}, {"quantity": "the threshold at 0 K of dissociative attachment, with the electron on what remains, in eV", "methods_and_checks": ["A threshold is the least energy that an electron has to bring for the parts at rest, with no barrier or resonance calculated, and a negative one means that the step gives out energy. Single points in PySCF, in a triple-zeta basis with diffuse functions (quadruple zeta for CCSD(T)), on ωB97X-D3(BJ) structures, with a shared spin–orbit shift and, unless the value is vertical, zero-point energy. A member may never have been made. Each ion has the lowest form that any start reached. Other isomers weren't searched for, and may lie lower. Thresholds of attachment aren't checked against measurements."], "members": [{"member": "e⁻ + InHBr → InH⁻ + Br (X = H)", "ωB97M-V": 1.88, "PBE0-D3(BJ)": 1.93, "r²SCAN-D4": 2.01, "B2GP-PLYP-D3(BJ)": 1.95, "CCSD(T)": 1.82}, {"member": "e⁻ + InMeBr → InMe⁻ + Br (X = Me)", "ωB97M-V": 2.09, "PBE0-D3(BJ)": 2.14, "r²SCAN-D4": 2.21, "B2GP-PLYP-D3(BJ)": 2.14, "CCSD(T)": 2.02}, {"member": "e⁻ + InFBr → InF⁻ + Br (X = F)", "ωB97M-V": 1.01, "PBE0-D3(BJ)": 1.08, "r²SCAN-D4": 1.16, "B2GP-PLYP-D3(BJ)": 1.04, "CCSD(T)": 0.97}, {"member": "e⁻ + InBr2 → InBr⁻ + Br (X = Br)", "ωB97M-V": 0.85, "PBE0-D3(BJ)": 0.94, "r²SCAN-D4": 1.02, "B2GP-PLYP-D3(BJ)": 0.89, "CCSD(T)": 0.81}, {"member": "e⁻ + InBrI → InI⁻ + Br (X = I)", "ωB97M-V": 0.81, "PBE0-D3(BJ)": 0.92, "r²SCAN-D4": 0.99, "B2GP-PLYP-D3(BJ)": 0.87, "CCSD(T)": 0.79}], "agreement": {"margin": 0.05, "all methods": {"on_each_member's_sign": {"agree": 5, "disagree": 0}, "on_each_pair's_order": {"agree": 9, "disagree": 0, "too_close_to_tell": 1}}, "PBE0-D3(BJ) against ωB97M-V": {"on_each_member's_sign": {"agree": 5, "disagree": 0}, "on_each_pair's_order": {"agree": 9, "disagree": 0, "too_close_to_tell": 1}, "mean_difference": 0.074, "mean_absolute_difference_as_percent_of_the_mean_size": 5.6, "mean_absolute_difference_in_changes_between_members_as_percent_of_their_mean_size": 4.5}, "r²SCAN-D4 against ωB97M-V": {"on_each_member's_sign": {"agree": 5, "disagree": 0}, "on_each_pair's_order": {"agree": 9, "disagree": 0, "too_close_to_tell": 1}, "mean_difference": 0.15, "mean_absolute_difference_as_percent_of_the_mean_size": 11.3, "mean_absolute_difference_in_changes_between_members_as_percent_of_their_mean_size": 4.5}, "B2GP-PLYP-D3(BJ) against ωB97M-V": {"on_each_member's_sign": {"agree": 5, "disagree": 0}, "on_each_pair's_order": {"agree": 9, "disagree": 0, "too_close_to_tell": 1}, "mean_difference": 0.05, "mean_absolute_difference_as_percent_of_the_mean_size": 3.8, "mean_absolute_difference_in_changes_between_members_as_percent_of_their_mean_size": 2.8}, "CCSD(T) against ωB97M-V": {"on_each_member's_sign": {"agree": 5, "disagree": 0}, "on_each_pair's_order": {"agree": 9, "disagree": 0, "too_close_to_tell": 1}, "mean_difference": -0.046, "mean_absolute_difference_as_percent_of_the_mean_size": 3.5, "mean_absolute_difference_in_changes_between_members_as_percent_of_their_mean_size": 3.3}}}]}